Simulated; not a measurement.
{"formula": "ScCuBi2", "space_group": "P4/nmm", "property": "plasma frequency and Fermi velocity", "method": {"name": "r²SCAN", "program": "The DFT code and BoltzTraP2 26.3.1", "known_error": "In our tests on 28 metals, its plasma frequencies missed the measured ones by 13% in the median and were mostly too high, most of all in the magnets Fe and FeSn, at 1.7 and 2.6 times the measured."}, "notes": ["BoltzTraP2 interpolated the bands from 720 irreducible k-points. The sums over the Fermi surface are at 300 K, without spin–orbit coupling. The plasma frequency is Drude's, unscreened. All electrons are taken to have one mean free path λ, which isn't calculated. Correlations that make electrons heavier are left out."], "structure": {"origin_choice": 2, "cell": {"a": 4.423, "c": 9.38}, "sites": [["Sc", "2c", 0.25, 0.25, 0.2384], ["Cu", "2a", 0.75, 0.25, 0], ["Bi", "2b", 0.75, 0.25, 0.5], ["Bi", "2c", 0.25, 0.25, 0.8292]], "relaxed_in": "r²SCAN", "starting_structure": "a calculated one from the Alexandria database"}, "values": {"plasma_frequency_eV": 4.89, "rms_fermi_velocity_1e5_m_per_s": 8.44, "resistivity_times_mean_free_path_1e-16_ohm_m2": 18.9, "lowest_plasma_frequency_eV": 3.23, "highest_plasma_frequency_eV": 5.54, "resistivity_times_mean_free_path_along_best_axis_1e-16_ohm_m2": 15.7, "resistivity_times_mean_free_path_along_worst_axis_1e-16_ohm_m2": 31.9}, "ground_state": {"method": "r²SCAN", "program": "dft", "energy_above_hull_meV_per_atom": 162, "magnetic_order": "none"}, "notes_on_the_results": {"notes": ["The plasma frequency is 5.54 eV in the ab plane and 3.23 along c, with a root mean square of 4.89. On their own k-mesh, these sums have 0.29 states per eV and atom at the Fermi level.", "The resistivity times λ is 15.7 × 10⁻¹⁶ Ω m² in the ab plane and 31.9 along c, with a harmonic mean of 18.9."]}, "run_times": {"this_property": ["r²SCAN single point with band energies, 2 runs (8 atoms, 294 k-points): 15 s (bands at 50 k-points) and 18 s (bands at 126 k-points) on 4 vCPUs (Intel Xeon).", "r²SCAN single point with band energies, 5 runs (8 atoms, 294 k-points): from 6 s (bands at 288 k-points) to 17 s (bands at 720 k-points) on 16 vCPUs (AMD EPYC), summing to 51 s.", "BoltzTraP2, band interpolation and Boltzmann transport, 4 runs (8 atoms, 5 bands): from 5 s (50 irreducible k-points) to 8 s (720 irreducible k-points) on 4 vCPUs (AMD EPYC), summing to 25 s.", "Together these used 17 vCPU-minutes."]}}